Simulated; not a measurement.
{"formula": "Sb4PTe7", "space_group": "P-3m1", "property": "optical response and colour of a metal", "method": {"name": "r²SCAN+rVV10", "program": "dft", "known_error": "In our tests on 21 metals, its reflectance near 633 nm missed the measured one by 4 percentage points in the median, but by 19 to 28 in copper, TiN and AuAl₂, and in an earlier test by 38 in VN."}, "notes": ["The spectrum is that of independent particles, without local fields or spin–orbit coupling. The free electrons' damping isn't calculated, but taken as 0.1 eV. The transitions between bands are smeared by 0.1 eV, and their lifetimes, which would smooth peaks and dips, are left out.", "A reflectance is a flat surface's at normal incidence, and the colour is that of its mirror reflection in daylight. They and ε are means over polarisations. The film is free-standing and has that mean ε, and the sunlight is AM1.5G. The sphere is far smaller than the wavelength, and a value for a range is a mean over photon energy.", "Local fields would change ε most for light polarised perpendicular to its layers.", "The lowest plasmon is taken as the first energy at which ε₁ rises through zero with an ε₂ under 2, or under 5 if that zero is sharp. The strongest peak of energy loss can lie far higher. Over 8 eV ε₁ often grazes zero, so the plasmon can be many eV wide, and another zero could have counted. Its energy hasn't been tested against measurement."], "values": {"unscreened_plasma_energy_of_free_electrons_eV": 2.0, "least_unscreened_plasma_energy_over_polarisations_eV": 1.29, "polarisation_of_plasmon_and_onset": "across c", "lowest_plasmon_eV": 16.8, "interband_onset_eV": null, "reflectance_percent": {"450 nm": 80, "550 nm": 76, "633 nm": 74, "650 nm": 73}, "permittivity_at_633_nm": {"ε1": -20, "ε2": 46}, "interband_ε2": {"0.5 eV": 37, "0.75 eV": 60, "1 eV": 51, "1.25 eV": 81, "1.5 eV": 81, "2 eV": 45, "3 eV": 9.7, "5 eV": 2.3}, "plasmonic_quality_−ε1/ε2_at_633_nm": 0.43, "colour_CIELAB": {"L*": 90, "a*": -1, "b*": -3, "C*": 3}, "sunlight_absorbed_by_an_opaque_piece_percent": 27, "daylight_through_a_10_nm_film_percent": 9, "width_of_hyperbolic_range_eV": 0.0, "absorption_of_a_small_sphere_in_water_um2_per_um3": {"400 to 700 nm": 6.8, "700 to 1350 nm": 1.7}, "mean_interband_ε2_from_800_to_2500_nm": 64}, "structure": {"cell": {"a": 4.299, "c": 23.227}, "sites": [["Sb", "2d", "1/3", "2/3", 0.1465], ["Sb", "2d", "1/3", "2/3", 0.4154], ["P", "1a", 0, 0, 0], ["Te", "1b", 0, 0, 0.5], ["Te", "2c", 0, 0, 0.2185], ["Te", "2d", "1/3", "2/3", 0.6576], ["Te", "2d", "1/3", "2/3", 0.936]], "relaxed_in": "r²SCAN+rVV10", "starting_structure": "a calculated one from the Alexandria database"}, "ground_state": {"method": "r²SCAN+rVV10", "program": "dft", "energy_above_hull_meV_per_atom": 90, "magnetic_order": "none"}, "notes_on_the_results": {"notes": ["The free electrons' plasma energy is 2.00 eV (2.3 across c and 1.3 along c). The plasmon is given for light polarised across c, where the crystal conducts best. That polarisation's ε₁ first rises through zero at 0.21 eV, but with an ε₂ of 81 that is too damped to count as a plasmon. The lowest zero that is sharp, or has little loss, is the plasmon at 16.80 eV.", "Up to 8 eV, the mean ε₂ of the transitions between bands has a local peak of 91 at 1.4 eV. For light polarised across c, the ε₂ of the transitions between bands is already over 1 at 0.3 eV, the lowest energy that is looked at, so no onset is given. A clear window, in which it stays under 1 just above the plasmon, is looked for only where the plasmon lies under 5 eV.", "At 633 nm, depending on the polarisation, it reflects 74% across c and 72% along c, a contrast of 2 points.", "Between 0.5 and 5 eV, a small sphere of it in water absorbs with its most prominent peak at 4.89 eV, where its cross-section for each volume is 227 μm² per μm³ and ε is −3.4 + 1.7i for the polarisation that absorbs most. The sphere's plasmon needs ε₁ near −3.5 and a small ε₂.", "From 5.97 eV to 6.37 eV, ε₁ is negative for one polarisation and positive for another, and that is the widest of several such stretches. But to count as hyperbolic it has to be larger in size than ε₂ in both, and no such range is 0.05 eV wide. Within that stretch it comes nearest at 6.07 eV, where ε is −0.48 + 3.1i across c and 0.36 + 2.2i along c."]}, "run_times": {"this_property": ["r²SCAN+rVV10 single point with independent-particle optics (12 atoms, 200 k-points, 191 bands, k·p interpolation between the k-points): 52 s on 16 vCPUs (Intel Xeon)."]}}